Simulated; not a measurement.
{"formula": "Ba2Mg3Cu2", "space_group": "C2/m", "property": "electric field gradients and quadrupole couplings", "method": {"name": "r²SCAN", "program": "dft", "known_error": "In our tests on 74 crystals, 83 quadrupole couplings of various elements lay typically 10% from the measured ones, and within 25% four times in five, though small ones can be far off."}, "notes": ["The gradients are for atoms at rest. Vzz is the tensor's principal value of largest size. A coupling is the size of eQVzz/h, for the isotope's tabulated quadrupole moment Q (Stone, IAEA, INDC(NDS)-0833, 2021). A site's number counts its element's sites in the structure's order."], "caution": "Some of these results are doubtful; see the notes after them.", "values": {"sites": {"Ba": {"Vzz_1e21_V_per_m2": -7.95, "asymmetry": 0.69, "isotope": "137Ba", "quadrupole_coupling_size_MHz": 45.4, "highest_NQR_line_MHz": 24.4}, "Mg1": {"Vzz_1e21_V_per_m2": 1.76, "asymmetry": 0.14, "isotope": "25Mg", "quadrupole_coupling_size_MHz": 8.49, "highest_NQR_line_MHz": 2.54}, "Mg2": {"Vzz_1e21_V_per_m2": 1.05, "asymmetry": 0.53, "isotope": "25Mg", "quadrupole_coupling_size_MHz": 5.03, "highest_NQR_line_MHz": 1.44}, "Cu": {"Vzz_1e21_V_per_m2": 3.81, "asymmetry": 0.46, "Vzz_axis": "along a", "isotope": "63Cu", "quadrupole_coupling_size_MHz": 20.3, "highest_NQR_line_MHz": 10.5}}}, "structure": {"cell": {"a": 11.917, "b": 4.437, "c": 8.398, "beta": 118.89}, "sites": [["Ba", "4i", 0.3639, 0, 0.2286], ["Mg", "2a", 0, 0, 0], ["Mg", "4i", 0.1504, 0, 0.4261], ["Cu", "4i", 0.3667, 0, 0.7862]], "relaxed_in": "r²SCAN", "starting_structure": "a calculated one from the Alexandria database"}, "ground_state": {"method": "r²SCAN", "program": "dft", "energy_above_hull_meV_per_atom": 70, "magnetic_order": "none"}, "notes_on_the_results": {"notes": ["By Löwdin's projections, Cu's d orbitals hold 9.84 electrons, and dxy + dx²−y² − (dxz + dyz)/2 − dz² is 0.00, with z along the axis of Vzz. These counts move charge from anions to cations, so they compare only between sites with like neighbours, and to about 0.03 electron. A positive imbalance makes Vzz more positive, but uneven p orbitals, which aren't counted, often outweigh it.", "At Ba, Mg1 and Mg2, a coarser mesh of k-points may change the gradient by up to a quarter, or by 0.04 × 10²¹ V/m² where it is small."]}, "run_times": {"this_property": ["r²SCAN single point with electric field gradients, 2 runs (7 atoms): 15 s (980 k-points) and 25 s (2,112 k-points) on 16 vCPUs (AMD EPYC).", "r²SCAN single point (7 atoms, 480 k-points): 13 s on 16 vCPUs (AMD EPYC).", "Together these used 14 vCPU-minutes."]}}